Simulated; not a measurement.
{"title": "The residual resistivity of W (bcc) with Zn on sites of W, 3.0 for each 100 of all its sites", "composition, at.%": {"W": 97.0, "Zn": 3.0}, "the perfect crystal": "W (bcc), Im-3m (229)", "series": ["The residual resistivity of W (bcc) with Zn on sites of W", "The residual resistivity of W (bcc) with defects, about 3 for each 100 of all the crystal's sites", "The residual resistivity of metals with Zn on sites of the host, about 3 for each 100 of all the crystal's sites"], "method": "The Kubo–Greenwood formula, summed by our own script on the levels and velocities of plane-wave PAW DFT in VASP 6.6.1, in r²SCAN, PBEsol and LDA, all on structures that PBEsol relaxed at 400 eV on 2×2×2 k-points. Each method has one self-consistent run on each cell, on 8 other inequivalent k-points, at 400 eV, with a Gaussian smearing of 0.1 eV and the PBE PAW datasets Zn and W. The runs have no spin, and no moments were tried. A periodic cell conducts perfectly by itself, so each one's conductivity, as a mean over directions, was summed with an added scattering rate η of 0.1 to 0.5 eV (a Lorentzian's half width), and fitted to 1/(ρ + aη) + cη. The result is the cells' mean ρ, and the extrapolation is our own. The atoms are at rest, so it leaves out phonons, as well as grain boundaries, surfaces, spin–orbit coupling and localisation beyond the cell.", "structures found by": "Three supercells of different shapes each had 200 W sites. In each, 6 random W atoms were replaced by Zn. Each cell was shaken and relaxed on the learned potential PET-MAD, and PBEsol then relaxed its atoms and its cell. The disorder is frozen in, and wasn't annealed. We didn't calculate whether the crystal would hold so much, or would hold it in this form, so a real film may instead have other defects, clusters or a second phase.", "our tests": "We compared about 680 of our results with about 3 defects for each 100 sites, in PBEsol, with the dilute limit by another method and program, which they needn't match exactly. In hosts with ample carriers, about 530 defects with no spin gave a median of 0.99 times that limit, with four fifths between 0.78 and 1.22 times, and all between 0.3 and 2.5. Another 70 weak scatterers, whose limit is under 5 µΩ·cm, gave 0.8 to 2.3 times, and 34 that were run with spin 0.2 to 1.9. In semimetals and other hosts with few carriers, 46 gave 0.1 to 3.3 times. That leaves out the cases that we call unresolved and ten whose guests lay in another place, and no larger amount was compared. The functionals share these errors, so their spread is no bound on them.", "lab check": "This method narrowly passed its lab check on crystals. r²SCAN (or PBEsol, for three with moments) was off by a factor of 1.32 on average, where our limit for passing is 1.35, against the measured residual resistivities of 21 crystals with 2 to 26% of vacancies or solutes. It gave 0.6 to 1.3 times the measured value, but 3.5 times for one nitride whose perfect crystal is unstable. It put in the right order all ten pairs that differ only in amount, and whose measured values differ by over 20%. None had interstitials or exchanged atoms, and none was of NiAl, TiN, Ru, Mo, Rh or Ir.", "doubts": ["Spin–orbit coupling, which these values lack, raised the resistivity of a lone defect of their sort by 35% in our other runs."], "results": {"r²SCAN": {"the residual resistivity, in µΩ·cm": 25.8, "the same from each cell alone, µΩ·cm": [24.0, 25.7, 27.6], "the same from η of 0.2 to 0.6 eV, µΩ·cm": 30.3, "the same for the perfect crystal, which should give zero, µΩ·cm": 0.1, "states at the Fermi level, per eV and atom": 0.41, "the perfect crystal's states there": 0.4}, "PBEsol": {"the residual resistivity, in µΩ·cm": 24.3, "the same from each cell alone, µΩ·cm": [22.4, 24.5, 26.0], "the same from η of 0.2 to 0.6 eV, µΩ·cm": 28.0, "the same for the perfect crystal, which should give zero, µΩ·cm": 0.1, "states at the Fermi level, per eV and atom": 0.44, "the perfect crystal's states there": 0.44}, "LDA": {"the residual resistivity, in µΩ·cm": 23.2, "the same from each cell alone, µΩ·cm": [22.2, 22.2, 25.2], "the same from η of 0.2 to 0.6 eV, µΩ·cm": 26.4, "the same for the perfect crystal, which should give zero, µΩ·cm": 0.1, "states at the Fermi level, per eV and atom": 0.45, "the perfect crystal's states there": 0.45}}, "the methods' range, as % of their mean": 11, "the resistivity over the number of defects for each 100 of all the sites, µΩ·cm": {"r²SCAN": 8.6, "PBEsol": 8.1, "LDA": 7.7}, "each element's rough share of the states at the Fermi level within the atoms' spheres, in r²SCAN, %": {"W": 99, "Zn": 1}, "the relaxed cells, in PBEsol": {"density, g/cm³": 19.3, "the perfect crystal's density, g/cm³": 19.7, "swelling over the perfect crystal with as many sites, % by volume (unsure by 0.5 points or more)": -0.4, "the largest principal strain of any cell against the perfect crystal, at equal volumes, % (unsure by up to 2 points)": 0.1, "rms move of the atoms from their sites, Å": 0.02, "shortest and typical distance from an atom of the first element to the nearest of the second, Å": {"Zn–Zn": [2.65, 5.34], "Zn–W": [2.71, 2.73], "W–W": [2.67, 2.7]}}, "the first cell": {"vectors, Å": [[-3.138, -6.281, -12.561], [3.139, -12.559, 6.278], [-14.128, -1.569, 4.712]], "atoms, Å": [["Zn", -7.85, -10.99, -4.71], ["Zn", -9.42, -15.7, 0.0], ["Zn", -4.71, -10.99, 1.57], ["Zn", -12.55, -6.27, 3.14], ["Zn", -9.4, -3.13, 3.12], ["Zn", -7.87, -1.59, 1.6], ["W", -9.44, -18.85, -3.13], ["W", -7.85, -17.29, -4.72], ["W", -6.28, -15.71, -6.28], ["W", -6.28, -18.84, -3.13], ["W", -4.71, -17.27, -4.71], ["W", -3.14, -15.7, -6.28], ["W", -1.57, -14.13, -7.85], ["W", -1.57, -17.27, -4.71], ["W", -14.13, -14.12, -4.71], ["W", -12.56, -12.56, -6.28], ["W", -14.13, -17.27, -1.57], ["W", -12.56, -15.7, -3.14], ["W", -10.99, -14.13, -4.72], ["W", -9.43, -12.58, -6.29], ["W", -7.85, -10.99, -7.82], ["W", -6.28, -9.42, -9.43], ["W", -4.72, -7.86, -10.99], ["W", -12.56, -18.84, 0.0], ["W", -11.0, -17.28, -1.58], ["W", -9.42, -15.71, -3.1], ["W", -7.85, -14.11, -4.71], ["W", -6.26, -12.58, -6.29], ["W", -4.71, -11.0, -7.85], ["W", -3.14, -9.42, -9.42], ["W", -7.84, -17.28, -1.59], ["W", -6.28, -15.7, -3.14], ["W", -4.71, -14.13, -4.71], ["W", -3.13, -12.56, -6.28], ["W", -1.57, -10.99, -7.86], ["W", -4.71, -17.27, -1.57], ["W", -3.14, -15.7, -3.14], ["W", -1.56, -14.13, -4.71], ["W", -0.01, -15.7, -3.14], ["W", -15.7, -9.42, -6.28], ["W", -14.13, -7.84, -7.85], ["W", -14.12, -10.99, -4.71], ["W", -12.56, -9.41, -6.32], ["W", -10.97, -7.84, -7.86], ["W", -14.13, -14.13, -1.57], ["W", -12.56, -12.56, -3.14], ["W", -10.95, -10.99, -4.71], ["W", -9.43, -9.41, -6.29], ["W", -7.85, -7.85, -7.85], ["W", -6.28, -6.28, -9.42], ["W", -12.52, -15.7, 0.0], ["W", -11.0, -14.12, -1.58], ["W", -9.43, -12.57, -3.13], ["W", -6.27, -9.41, -6.3], ["W", -4.71, -7.85, -7.85], ["W", -3.13, -6.28, -9.42], ["W", -11.0, -17.28, 1.58], ["W", -7.84, -14.12, -1.58], ["W", -6.27, -12.57, -3.13], ["W", -4.75, -10.99, -4.7], ["W", -3.14, -9.42, -6.28], ["W", -1.57, -7.85, -7.85], ["W", -7.84, -17.28, 1.58], ["W", -6.31, -15.71, 0.0], ["W", -4.71, -14.13, -1.57], ["W", -3.14, -12.56, -3.14], ["W", -1.58, -10.99, -4.71], ["W", -3.15, -15.7, 0.0], ["W", -1.57, -14.13, -1.57], ["W", -0.01, -12.56, -3.14], ["W", 0.0, -15.7, 0.0], ["W", -14.12, -7.86, -4.71], ["W", -12.55, -6.25, -6.27], ["W", -14.12, -10.99, -1.57], ["W", -12.56, -9.42, -3.16], ["W", -10.99, -7.85, -4.72], ["W", -9.42, -6.28, -6.28], ["W", -12.56, -12.56, 0.0], ["W", -10.99, -10.98, -1.57], ["W", -9.43, -9.4, -3.12], ["W", -7.85, -7.88, -4.71], ["W", -6.28, -6.28, -6.28], ["W", -4.71, -4.71, -7.85], ["W", -12.56, -15.7, 3.14], ["W", -11.0, -14.12, 1.58], ["W", -9.42, -12.59, 0.0], ["W", -7.85, -10.99, -1.61], ["W", -6.26, -9.41, -3.13], ["W", -4.71, -7.85, -4.71], ["W", -3.14, -6.28, -6.28], ["W", -9.41, -15.7, 3.11], ["W", -7.84, -14.12, 1.58], ["W", -6.29, -12.57, -0.01], ["W", -4.71, -10.99, -1.53], ["W", -3.13, -9.42, -3.14], ["W", -1.57, -7.85, -4.71], ["W", -6.28, -15.7, 3.14], ["W", -4.71, -14.09, 1.58], ["W", -3.13, -12.57, -0.01], ["W", -1.57, -10.99, -1.57], ["W", -14.12, -10.99, 1.57], ["W", -1.57, -14.13, 1.57], ["W", 0.01, -12.56, 0.0], ["W", 1.57, -14.13, 1.57], ["W", -15.7, -6.28, -3.14], ["W", -14.12, -7.85, -1.58], ["W", -12.56, -6.28, -3.13], ["W", -12.55, -9.42, -0.01], ["W", -10.99, -7.84, -1.58], ["W", -9.42, -6.27, -3.14], ["W", -7.84, -4.7, -4.71], ["W", -12.56, -12.55, 3.14], ["W", -10.97, -10.99, 1.57], ["W", -9.42, -9.43, 0.0], ["W", -7.85, -7.85, -1.56], ["W", -6.28, -6.28, -3.13], ["W", -4.71, -4.71, -4.71], ["W", -10.98, -14.13, 4.71], ["W", -9.42, -12.56, 3.14], ["W", -7.82, -10.98, 1.56], ["W", -6.3, -9.41, -0.01], ["W", -4.71, -7.85, -1.57], ["W", -3.14, -6.28, -3.14], ["W", -1.57, -4.71, -4.72], ["W", -9.42, -15.7, 6.27], ["W", -7.85, -14.13, 4.71], ["W", -6.29, -12.57, 3.15], ["W", -3.13, -9.4, -0.02], ["W", -1.57, -7.85, -1.57], ["W", -4.71, -14.13, 4.74], ["W", -3.13, -12.57, 3.15], ["W", -1.61, -10.99, 1.57], ["W", 0.0, -9.42, 0.0], ["W", -1.57, -14.13, 4.71], ["W", 0.0, -12.56, 3.14], ["W", 1.56, -10.99, 1.57], ["W", -14.12, -4.71, -1.57], ["W", -14.14, -7.86, 1.56], ["W", -12.56, -6.28, 0.04], ["W", -10.99, -4.71, -1.57], ["W", -12.56, -9.39, 3.14], ["W", -10.97, -7.87, 1.55], ["W", -9.42, -6.29, 0.0], ["W", -7.85, -4.71, -1.58], ["W", -6.28, -3.15, -3.14], ["W", -10.99, -11.0, 4.7], ["W", -9.42, -9.41, 3.14], ["W", -7.85, -7.84, 1.57], ["W", -6.28, -6.28, 0.0], ["W", -4.7, -4.71, -1.57], ["W", -3.15, -3.14, -3.14], ["W", -10.99, -14.13, 7.85], ["W", -9.42, -12.56, 6.28], ["W", -7.85, -10.99, 4.71], ["W", -6.29, -9.41, 3.16], ["W", -4.71, -7.88, 1.57], ["W", -3.14, -6.27, 0.0], ["W", -1.53, -4.71, -1.57], ["W", -7.84, -14.11, 7.83], ["W", -6.28, -12.55, 6.28], ["W", -4.71, -10.99, 4.68], ["W", -3.13, -9.41, 3.16], ["W", -1.57, -7.85, 1.57], ["W", -0.01, -6.29, 0.01], ["W", -3.13, -12.55, 6.28], ["W", -1.57, -10.99, 4.71], ["W", 0.01, -9.42, 3.14], ["W", 0.0, -12.56, 6.28], ["W", 1.57, -10.99, 4.71], ["W", -14.14, -4.69, 1.56], ["W", -10.98, -4.7, 1.54], ["W", -9.43, -3.16, 0.01], ["W", -12.56, -9.42, 6.28], ["W", -10.97, -7.86, 4.72], ["W", -9.45, -6.25, 3.14], ["W", -7.83, -4.7, 1.55], ["W", -6.28, -3.14, 0.0], ["W", -10.98, -10.99, 7.85], ["W", -9.41, -9.42, 6.28], ["W", -7.85, -7.85, 4.71], ["W", -6.29, -6.28, 3.13], ["W", -4.7, -4.72, 1.58], ["W", -3.14, -3.14, 0.0], ["W", -1.56, -1.57, -1.57], ["W", -9.42, -12.57, 9.42], ["W", -7.84, -10.98, 7.85], ["W", -6.28, -9.42, 6.3], ["W", -4.71, -7.85, 4.71], ["W", -3.15, -6.27, 3.14], ["W", -1.57, -4.71, 1.57], ["W", -0.02, -3.13, 0.01], ["W", -1.57, -7.85, 4.71], ["W", 0.0, -6.28, 3.14], ["W", -12.53, -3.17, 3.14], ["W", -12.56, -6.28, 6.24], ["W", -10.98, -4.7, 4.73], ["W", -7.84, -4.72, 4.72], ["W", -6.29, -3.16, 3.15], ["W", -4.74, -1.57, 1.57], ["W", -10.99, -14.13, 10.99]]}, "run_times": ["relaxations with the learned potential PET-MAD, and not DFT, 4 runs (200 atoms): 24 to 55 s each on 4 vCPUs (AMD EPYC).", "PBEsol relaxation, in VASP, 4 runs (200 atoms): 775 to 2,301 s each on 32 vCPUs (AMD EPYC, Intel Xeon).", "r²SCAN single point with optical matrix elements, in VASP, 6 runs (200 atoms): 2,029 to 3,242 s each on 32 vCPUs (AMD EPYC, Intel Xeon).", "PBEsol single point with optical matrix elements, in VASP, 6 runs (200 atoms): 1,462 to 2,576 s each on 32 vCPUs (AMD EPYC, Intel Xeon).", "LDA single point with optical matrix elements, in VASP, 6 runs (200 atoms): 1,051 to 1,869 s each on 32 vCPUs (AMD EPYC, Intel Xeon)."]}